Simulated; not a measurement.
{"material": "amorphous La₀.₆Hf₀.₄O₁.₇ on 4H-SiC", "family": "amorphous insulators on GaN and silicon carbide", "design": {"channel": "4H-SiC", "host": "La", "guest": "Hf", "share": 0.4, "nitrogen": 0}, "what": "one periodic stack of amorphous La₀.₆Hf₀.₄O₁.₇ and 4H-SiC(0001), with two interfaces", "formula": "Hf13La20C120H24O68Si120", "method": "Quenched from the melt with the learned potential PET-MAD, and partly relaxed in r²SCAN with the channel's inner planes held. The barriers use this stack's line-up, HSE06 edges for the channel, and dielectric-dependent PBE0 edges for the vibrating glass. The channel is two mirrored halves, whose backs are capped with hydrogen and face each other across a gap.", "check_against_measurements": {"summary": "Barriers for holes were compared with 18 photoemission values from three groups, mostly of simple oxides on GaN. A change of insulator within one group's values was 0.63 eV off, against 1.03 eV for predicting no change, but among the metal oxides alone it was hardly better than predicting no change. Barriers for electrons failed the same check (1.6 eV off, no better than no change), and oxynitrides, the interface's own dipole and the other properties are unchecked.", "properties": {"barrier for holes": {"bar": "missed, with an error in a change of 0.63 eV, where 0.5 was allowed and predicting no change gives 1.03", "least_change_taken_as_resolved": "0.65 eV"}}, "failed": {"barrier for electrons": "an error in a change of 1.63 eV, against a bar of 0.50 and 1.60 for predicting no change"}}, "known_limit": "Against 12 measured cases on GaN and SiC, ten of this method's conduction edges were within about 0.8 eV, as often high as low. MgO's was about 3 eV too low, and that of an oxide of Al and Ti 1.5 eV too high. So a change in the barrier for electrons between insulators was no better than predicting none.", "caveats": ["By our own rule, a cell is partly crystallised if its cations' strongest Bragg peak is over half a perfect crystal's. Glassy ones have 0.15 to 0.4 of it, and some lie between.", "The hybrid's gaps of these glasses can miss those of real films by about 2 eV either way. Silica's is 9.9 eV against a measured 8.9 (Afanas'ev and Stesmans, 2000), and MgO's barriers on GaN are 2.3 eV for holes and 0.1 for electrons, against a measured 1.2 and 2.8 (Supardan and colleagues, 2019)."], "quench_ps": 13.8, "partly_crystallised": false, "strongest_bragg_peak_of_the_cations": 0.394, "barriers_ev": {"electrons": 0.107, "holes": 2.424}, "r2scan_gap_at_one_k_point_ev": 2.418, "largest_force_left_ev_angstrom": 0.075, "structure_from_learned_potential": {"lattice_angstrom": [[9.228, 5.328, 0.0], [-9.228, 5.328, 0.0], [0.0, 0.0, 45.324]], "sites_fractional": [["Si", 0.9941, 0.4914, 0.6023], ["Si", 0.1666, 0.836, 0.6052], ["Si", 0.0011, 0.0001, 0.6046], ["Si", 0.1667, 0.3325, 0.6054], ["Si", 0.3329, 0.663, 0.6051], ["Si", 0.3326, 0.1637, 0.6055], ["Si", 0.4975, 0.4976, 0.6053], ["Si", 0.667, 0.8314, 0.605], ["Si", 0.5001, 0.9992, 0.6047], ["Si", 0.6666, 0.3309, 0.6042], ["Si", 0.8384, 0.6671, 0.6044], ["Si", 0.8302, 0.1597, 0.6016], ["C", 0.1643, 0.6644, 0.5921], ["C", 0.3338, 0.9989, 0.5908], ["C", 0.1677, 0.1662, 0.5914], ["C", 0.3327, 0.4984, 0.5907], ["C", 0.4998, 0.8316, 0.5916], ["C", 0.4996, 0.3312, 0.5916], ["C", 0.6672, 0.6648, 0.5918], ["C", 0.8329, 0.9949, 0.59], ["C", 0.6652, 0.165, 0.59], ["C", 0.831, 0.4972, 0.59], ["C", 0.0018, 0.8348, 0.5905], ["C", 0.999, 0.3281, 0.5898], ["Si", 0.1665, 0.6667, 0.5495], ["Si", 0.3333, 0.9999, 0.5492], ["Si", 0.167, 0.1667, 0.5494], ["Si", 0.3333, 0.4998, 0.5492], ["Si", 0.4999, 0.8329, 0.5494], ["Si", 0.4997, 0.3329, 0.5494], ["Si", 0.6666, 0.6664, 0.5495], ["Si", 0.8332, 0.9986, 0.5486], ["Si", 0.6659, 0.1665, 0.5486], ["Si", 0.8324, 0.4994, 0.5486], ["Si", 0.0005, 0.8339, 0.549], ["Si", 0.0003, 0.3325, 0.5485], ["C", 0.1667, 0.5, 0.5353], ["C", 0.3333, 0.8333, 0.5353], ["C", 0.1667, 1.0, 0.5353], ["C", 0.3333, 0.3333, 0.5353], ["C", 0.5, 0.6667, 0.5353], ["C", 0.5, 0.1667, 0.5353], ["C", 0.6667, 0.5, 0.5353], ["C", 0.8333, 0.8333, 0.5353], ["C", 0.6667, 1.0, 0.5353], ["C", 0.8333, 0.3333, 0.5353], ["C", 0.0, 0.6667, 0.5353], ["C", 0.0, 0.1667, 0.5353], ["Si", 0.1667, 0.5, 0.4935], ["Si", 0.3333, 0.8333, 0.4935], ["Si", 0.1667, 1.0, 0.4935], ["Si", 0.3333, 0.3333, 0.4935], ["Si", 0.5, 0.6667, 0.4935], ["Si", 0.5, 0.1667, 0.4935], ["Si", 0.6667, 0.5, 0.4935], ["Si", 0.8333, 0.8333, 0.4935], ["Si", 0.6667, 1.0, 0.4935], ["Si", 0.8333, 0.3333, 0.4935], ["Si", 0.0, 0.6667, 0.4935], ["Si", 0.0, 0.1667, 0.4935], ["C", 0.1667, 0.6667, 0.4796], ["C", 0.3333, 0.0, 0.4796], ["C", 0.1667, 0.1667, 0.4796], ["C", 0.3333, 0.5, 0.4796], ["C", 0.5, 0.8333, 0.4796], ["C", 0.5, 0.3333, 0.4796], ["C", 0.6667, 0.6667, 0.4796], ["C", 0.8333, 0.0, 0.4796], ["C", 0.6667, 0.1667, 0.4796], ["C", 0.8333, 0.5, 0.4796], ["C", 0.0, 0.8333, 0.4796], ["C", 0.0, 0.3333, 0.4796], ["Si", 0.1667, 0.6667, 0.438], ["Si", 0.3333, 0.0, 0.438], ["Si", 0.1667, 0.1667, 0.438], ["Si", 0.3333, 0.5, 0.438], ["Si", 0.5, 0.8333, 0.438], ["Si", 0.5, 0.3333, 0.438], ["Si", 0.6667, 0.6667, 0.438], ["Si", 0.8333, 0.0, 0.438], ["Si", 0.6667, 0.1667, 0.438], ["Si", 0.8333, 0.5, 0.438], ["Si", 0.0, 0.8333, 0.438], ["Si", 0.0, 0.3333, 0.438], ["C", 1.0, 0.5, 0.4242], ["C", 0.1667, 0.8333, 0.4242], ["C", 0.0, 0.0, 0.4242], ["C", 0.1667, 0.3333, 0.4242], ["C", 0.3333, 0.6667, 0.4242], ["C", 0.3333, 0.1667, 0.4242], ["C", 0.5, 0.5, 0.4242], ["C", 0.6667, 0.8333, 0.4242], ["C", 0.5, 1.0, 0.4242], ["C", 0.6667, 0.3333, 0.4242], ["C", 0.8333, 0.6667, 0.4242], ["C", 0.8333, 0.1667, 0.4242], ["Si", 1.0, 0.5, 0.3824], ["Si", 0.1667, 0.8333, 0.3824], ["Si", 0.0, 0.0, 0.3824], ["Si", 0.1667, 0.3333, 0.3824], ["Si", 0.3333, 0.6667, 0.3824], ["Si", 0.3333, 0.1667, 0.3824], ["Si", 0.5, 0.5, 0.3824], ["Si", 0.6667, 0.8333, 0.3824], ["Si", 0.5, 1.0, 0.3824], ["Si", 0.6667, 0.3333, 0.3824], ["Si", 0.8333, 0.6667, 0.3824], ["Si", 0.8333, 0.1667, 0.3824], ["C", 0.1667, 0.6667, 0.3685], ["C", 0.3333, 0.0, 0.3685], ["C", 0.1667, 0.1667, 0.3685], ["C", 0.3333, 0.5, 0.3685], ["C", 0.5, 0.8333, 0.3685], ["C", 0.5, 0.3333, 0.3685], ["C", 0.6667, 0.6667, 0.3685], ["C", 0.8333, 0.0, 0.3685], ["C", 0.6667, 0.1667, 0.3685], ["C", 0.8333, 0.5, 0.3685], ["C", 0.0, 0.8333, 0.3685], ["C", 0.0, 0.3333, 0.3685], ["H", 0.1667, 0.6667, 0.3449], ["H", 0.3333, 0.0, 0.3449], ["H", 0.1667, 0.1667, 0.3449], ["H", 0.3333, 0.5, 0.3449], ["H", 0.5, 0.8333, 0.3449], ["H", 0.5, 0.3333, 0.3449], ["H", 0.6667, 0.6667, 0.3449], ["H", 0.8333, 0.0, 0.3449], ["H", 0.6667, 0.1667, 0.3449], ["H", 0.8333, 0.5, 0.3449], ["H", 0.0, 0.8333, 0.3449], ["H", 0.0, 0.3333, 0.3449], ["Si", 0.996, 0.5009, 1.0], ["Si", 0.1608, 0.8314, 0.0002], ["Si", 0.0086, 0.0043, 0.0011], ["Si", 0.1637, 0.3351, 0.9998], ["Si", 0.3253, 0.6639, 0.0001], ["Si", 0.337, 0.1784, 0.9991], ["Si", 0.4971, 0.5098, 0.0016], ["Si", 0.6688, 0.836, 0.0003], ["Si", 0.497, 0.0001, 0.9966], ["Si", 0.6664, 0.3364, 1.0], ["Si", 0.8302, 0.6682, 0.0007], ["Si", 0.8335, 0.1651, 0.9987], ["C", 0.1623, 0.6667, 0.0142], ["C", 0.3316, 0.003, 0.0115], ["C", 0.17, 0.173, 0.0142], ["C", 0.3275, 0.5008, 0.0148], ["C", 0.4973, 0.8336, 0.012], ["C", 0.5022, 0.3409, 0.0138], ["C", 0.6671, 0.6711, 0.0148], ["C", 0.8366, 0.0019, 0.0136], ["C", 0.6644, 0.1655, 0.0121], ["C", 0.8321, 0.5018, 0.014], ["C", 0.998, 0.8333, 0.0146], ["C", 0.9964, 0.3341, 0.0133], ["Si", 0.1658, 0.6664, 0.0557], ["Si", 0.3334, 0.0007, 0.0546], ["Si", 0.1676, 0.1681, 0.0556], ["Si", 0.332, 0.4999, 0.0559], ["Si", 0.4994, 0.8337, 0.0548], ["Si", 0.5003, 0.3345, 0.0555], ["Si", 0.6671, 0.6676, 0.056], ["Si", 0.834, 0.0004, 0.0554], ["Si", 0.6659, 0.1659, 0.0547], ["Si", 0.8332, 0.5001, 0.0557], ["Si", 0.9996, 0.8331, 0.0559], ["Si", 0.9992, 0.3333, 0.0553], ["C", 0.1667, 0.5, 0.0693], ["C", 0.3333, 0.8333, 0.0693], ["C", 0.1667, 1.0, 0.0693], ["C", 0.3333, 0.3333, 0.0693], ["C", 0.5, 0.6667, 0.0693], ["C", 0.5, 0.1667, 0.0693], ["C", 0.6667, 0.5, 0.0693], ["C", 0.8333, 0.8333, 0.0693], ["C", 0.6667, 1.0, 0.0693], ["C", 0.8333, 0.3333, 0.0693], ["C", 0.0, 0.6667, 0.0693], ["C", 0.0, 0.1667, 0.0693], ["Si", 0.1667, 0.5, 0.1111], ["Si", 0.3333, 0.8333, 0.1111], ["Si", 0.1667, 1.0, 0.1111], ["Si", 0.3333, 0.3333, 0.1111], ["Si", 0.5, 0.6667, 0.1111], ["Si", 0.5, 0.1667, 0.1111], ["Si", 0.6667, 0.5, 0.1111], ["Si", 0.8333, 0.8333, 0.1111], ["Si", 0.6667, 1.0, 0.1111], ["Si", 0.8333, 0.3333, 0.1111], ["Si", 0.0, 0.6667, 0.1111], ["Si", 0.0, 0.1667, 0.1111], ["C", 0.1667, 0.6667, 0.125], ["C", 0.3333, 0.0, 0.125], ["C", 0.1667, 0.1667, 0.125], ["C", 0.3333, 0.5, 0.125], ["C", 0.5, 0.8333, 0.125], ["C", 0.5, 0.3333, 0.125], ["C", 0.6667, 0.6667, 0.125], ["C", 0.8333, 0.0, 0.125], ["C", 0.6667, 0.1667, 0.125], ["C", 0.8333, 0.5, 0.125], ["C", 0.0, 0.8333, 0.125], ["C", 0.0, 0.3333, 0.125], ["Si", 0.1667, 0.6667, 0.1667], ["Si", 0.3333, 0.0, 0.1667], ["Si", 0.1667, 0.1667, 0.1667], ["Si", 0.3333, 0.5, 0.1667], ["Si", 0.5, 0.8333, 0.1667], ["Si", 0.5, 0.3333, 0.1667], ["Si", 0.6667, 0.6667, 0.1667], ["Si", 0.8333, 0.0, 0.1667], ["Si", 0.6667, 0.1667, 0.1667], ["Si", 0.8333, 0.5, 0.1667], ["Si", 0.0, 0.8333, 0.1667], ["Si", 0.0, 0.3333, 0.1667], ["C", 1.0, 0.5, 0.1804], ["C", 0.1667, 0.8333, 0.1804], ["C", 0.0, 0.0, 0.1804], ["C", 0.1667, 0.3333, 0.1804], ["C", 0.3333, 0.6667, 0.1804], ["C", 0.3333, 0.1667, 0.1804], ["C", 0.5, 0.5, 0.1804], ["C", 0.6667, 0.8333, 0.1804], ["C", 0.5, 1.0, 0.1804], ["C", 0.6667, 0.3333, 0.1804], ["C", 0.8333, 0.6667, 0.1804], ["C", 0.8333, 0.1667, 0.1804], ["Si", 1.0, 0.5, 0.2222], ["Si", 0.1667, 0.8333, 0.2222], ["Si", 0.0, 0.0, 0.2222], ["Si", 0.1667, 0.3333, 0.2222], ["Si", 0.3333, 0.6667, 0.2222], ["Si", 0.3333, 0.1667, 0.2222], ["Si", 0.5, 0.5, 0.2222], ["Si", 0.6667, 0.8333, 0.2222], ["Si", 0.5, 1.0, 0.2222], ["Si", 0.6667, 0.3333, 0.2222], ["Si", 0.8333, 0.6667, 0.2222], ["Si", 0.8333, 0.1667, 0.2222], ["C", 0.1667, 0.6667, 0.2361], ["C", 0.3333, 0.0, 0.2361], ["C", 0.1667, 0.1667, 0.2361], ["C", 0.3333, 0.5, 0.2361], ["C", 0.5, 0.8333, 0.2361], ["C", 0.5, 0.3333, 0.2361], ["C", 0.6667, 0.6667, 0.2361], ["C", 0.8333, 0.0, 0.2361], ["C", 0.6667, 0.1667, 0.2361], ["C", 0.8333, 0.5, 0.2361], ["C", 0.0, 0.8333, 0.2361], ["C", 0.0, 0.3333, 0.2361], ["H", 0.1667, 0.6667, 0.2597], ["H", 0.3333, 0.0, 0.2597], ["H", 0.1667, 0.1667, 0.2597], ["H", 0.3333, 0.5, 0.2597], ["H", 0.5, 0.8333, 0.2597], ["H", 0.5, 0.3333, 0.2597], ["H", 0.6667, 0.6667, 0.2597], ["H", 0.8333, 0.0, 0.2597], ["H", 0.6667, 0.1667, 0.2597], ["H", 0.8333, 0.5, 0.2597], ["H", 0.0, 0.8333, 0.2597], ["H", 0.0, 0.3333, 0.2597], ["O", 0.1689, 0.3396, 0.641], ["O", 0.9383, 0.1934, 0.6865], ["O", 0.4396, 0.5998, 0.8157], ["La", 0.5648, 0.4451, 0.9331], ["La", 0.1296, 0.6483, 0.67], ["La", 0.4837, 0.8196, 0.6799], ["La", 0.3897, 0.5223, 0.8665], ["O", 0.4658, 0.4682, 0.7653], ["O", 0.5247, 0.0945, 0.762], ["O", 0.9766, 0.3587, 0.9064], ["O", 0.2945, 0.9656, 0.8782], ["O", 0.4639, 0.3073, 0.6933], ["O", 0.1566, 0.6782, 0.9122], ["O", 0.9381, 0.1827, 0.8495], ["O", 0.883, 0.0008, 0.757], ["O", 0.8396, 0.9002, 0.8631], ["La", 0.6876, 0.5604, 0.6743], ["Hf", 0.2133, 0.7525, 0.8688], ["O", 0.9951, 0.5071, 0.9626], ["O", 0.3019, 0.6509, 0.9639], ["O", 0.5072, 0.2181, 0.909], ["Hf", 0.5844, 0.5234, 0.8048], ["O", 0.8283, 0.6642, 0.9643], ["Hf", 0.0957, 0.1014, 0.7665], ["O", 0.8088, 0.5367, 0.9067], ["Hf", 0.8427, 0.2993, 0.6664], ["La", 0.7154, 0.7647, 0.7378], ["O", 0.082, 0.6475, 0.7651], ["Hf", 0.8376, 0.9883, 0.6689], ["O", 0.6872, 0.9941, 0.9047], ["La", 0.8442, 0.1735, 0.7329], ["O", 0.562, 0.3247, 0.8056], ["O", 0.3248, 0.5231, 0.9135], ["O", 0.8942, 0.4315, 0.8241], ["La", 0.9871, 0.6915, 0.8079], ["O", 0.9439, 0.4517, 0.6989], ["La", 0.2992, 0.8815, 0.7474], ["O", 0.698, 0.9509, 0.7048], ["O", 0.807, 0.3622, 0.7561], ["La", 0.478, 0.1899, 0.8608], ["O", 0.6247, 0.981, 0.8227], ["O", 0.639, 0.6772, 0.9037], ["Hf", 0.8083, 0.6963, 0.8788], ["O", 0.4289, 0.7766, 0.8642], ["La", 0.521, 0.2927, 0.7433], ["Hf", 0.9543, 0.3721, 0.8609], ["Hf", 0.734, 0.0169, 0.8619], ["O", 0.8174, 0.1422, 0.6376], ["O", 0.2812, 0.6228, 0.703], ["La", 0.098, 0.0884, 0.8409], ["O", 0.8566, 0.6671, 0.6397], ["O", 0.6717, 0.3441, 0.9638], ["O", 0.5047, 0.0081, 0.641], ["O", 0.3327, 0.6603, 0.6413], ["La", 0.2944, 0.0145, 0.9328], ["O", 0.9735, 0.8274, 0.9117], ["O", 0.1595, 0.5302, 0.8577], ["O", 0.9986, 0.0044, 0.6411], ["O", 0.1651, 0.2478, 0.7996], ["La", 0.709, 0.229, 0.8002], ["O", 0.0361, 0.0097, 0.9657], ["O", 0.4939, 0.5392, 0.9666], ["O", 0.2322, 0.0743, 0.7401], ["La", 0.872, 0.9636, 0.9327], ["La", 0.1326, 0.9679, 0.6839], ["O", 0.5505, 0.642, 0.6975], ["O", 0.1429, 0.8162, 0.9639], ["O", 0.6709, 0.3212, 0.6415], ["Hf", 0.438, 0.7933, 0.8158], ["O", 0.7489, 0.5631, 0.7259], ["O", 0.4064, 0.759, 0.7724], ["O", 0.9724, 0.4642, 0.6384], ["Hf", 0.4898, 0.1564, 0.6698], ["Hf", 0.1462, 0.4779, 0.9356], ["O", 0.6743, 0.8416, 0.6419], ["O", 0.3521, 0.2017, 0.9631], ["O", 0.1073, 0.28, 0.7429], ["O", 0.256, 0.797, 0.8225], ["O", 0.3682, 0.9774, 0.6949], ["La", 0.7281, 0.2258, 0.9269], ["O", 0.1545, 0.3419, 0.9637], ["O", 0.0054, 0.7179, 0.8587], ["O", 0.3363, 0.1562, 0.6418], ["La", 0.256, 0.4776, 0.7713], ["O", 0.6769, 0.8406, 0.9639], ["O", 0.7631, 0.6614, 0.7859], ["La", 0.3145, 0.4339, 0.6804], ["O", 0.0712, 0.7509, 0.7104], ["O", 0.1673, 0.8465, 0.6413], ["Hf", 0.9284, 0.557, 0.7339], ["O", 0.49, 0.9948, 0.9595], ["O", 0.8885, 0.8668, 0.6942], ["Hf", 0.975, 0.6669, 0.9353], ["O", 0.8364, 0.1548, 0.9625], ["O", 0.0776, 0.9555, 0.7991], ["O", 0.7206, 0.21, 0.8657], ["O", 0.3179, 0.2727, 0.86], ["O", 0.4924, 0.4945, 0.6412], ["La", 0.4909, 0.7683, 0.9299], ["O", 0.655, 0.5627, 0.8483], ["O", 0.673, 0.2107, 0.6938]]}, "structure_after_r2scan": {"lattice_angstrom": [[9.228, 5.328, 0.0], [-9.228, 5.328, 0.0], [0.0, 0.0, 45.324]], "sites_fractional": [["Si", 0.9942, 0.4913, 0.6025], ["Si", 0.1668, 0.8348, 0.6053], ["Si", 0.0019, 0.9996, 0.6047], ["Si", 0.1669, 0.3326, 0.6056], ["Si", 0.3339, 0.6626, 0.6051], ["Si", 0.3326, 0.1629, 0.6058], ["Si", 0.4981, 0.497, 0.6054], ["Si", 0.6675, 0.8311, 0.6051], ["Si", 0.5004, 0.9985, 0.6048], ["Si", 0.6671, 0.3305, 0.6042], ["Si", 0.8387, 0.6668, 0.6044], ["Si", 0.8306, 0.1595, 0.6017], ["C", 0.1649, 0.6637, 0.5922], ["C", 0.334, 0.9983, 0.591], ["C", 0.1682, 0.1661, 0.5916], ["C", 0.3333, 0.498, 0.5908], ["C", 0.5004, 0.8314, 0.5916], ["C", 0.4996, 0.3305, 0.5918], ["C", 0.6674, 0.6645, 0.5919], ["C", 0.8335, 0.995, 0.5902], ["C", 0.6657, 0.1645, 0.5901], ["C", 0.8313, 0.4971, 0.59], ["C", 0.0021, 0.8343, 0.5906], ["C", 0.9992, 0.3281, 0.59], ["Si", 0.1664, 0.6664, 0.5496], ["Si", 0.3332, 0.9998, 0.5494], ["Si", 0.1672, 0.1666, 0.5496], ["Si", 0.3333, 0.4995, 0.5493], ["Si", 0.5001, 0.8329, 0.5495], ["Si", 0.4997, 0.3326, 0.5495], ["Si", 0.6666, 0.6664, 0.5496], ["Si", 0.8334, 0.9985, 0.5488], ["Si", 0.666, 0.1664, 0.5487], ["Si", 0.8324, 0.4993, 0.5487], ["Si", 0.0006, 0.8339, 0.5491], ["Si", 0.0002, 0.3323, 0.5487], ["C", 0.1667, 0.5, 0.5353], ["C", 0.3333, 0.8333, 0.5353], ["C", 0.1667, 1.0, 0.5353], ["C", 0.3333, 0.3333, 0.5353], ["C", 0.5, 0.6667, 0.5353], ["C", 0.5, 0.1667, 0.5353], ["C", 0.6667, 0.5, 0.5353], ["C", 0.8333, 0.8333, 0.5353], ["C", 0.6667, 1.0, 0.5353], ["C", 0.8333, 0.3333, 0.5353], ["C", 0.0, 0.6667, 0.5353], ["C", 0.0, 0.1667, 0.5353], ["Si", 0.1667, 0.5, 0.4935], ["Si", 0.3333, 0.8333, 0.4935], ["Si", 0.1667, 1.0, 0.4935], ["Si", 0.3333, 0.3333, 0.4935], ["Si", 0.5, 0.6667, 0.4935], ["Si", 0.5, 0.1667, 0.4935], ["Si", 0.6667, 0.5, 0.4935], ["Si", 0.8333, 0.8333, 0.4935], ["Si", 0.6667, 1.0, 0.4935], ["Si", 0.8333, 0.3333, 0.4935], ["Si", 0.0, 0.6667, 0.4935], ["Si", 0.0, 0.1667, 0.4935], ["C", 0.1667, 0.6667, 0.4796], ["C", 0.3333, 0.0, 0.4796], ["C", 0.1667, 0.1667, 0.4796], ["C", 0.3333, 0.5, 0.4796], ["C", 0.5, 0.8333, 0.4796], ["C", 0.5, 0.3333, 0.4796], ["C", 0.6667, 0.6667, 0.4796], ["C", 0.8333, 0.0, 0.4796], ["C", 0.6667, 0.1667, 0.4796], ["C", 0.8333, 0.5, 0.4796], ["C", 0.0, 0.8333, 0.4796], ["C", 0.0, 0.3333, 0.4796], ["Si", 0.1667, 0.6667, 0.438], ["Si", 0.3333, 0.0, 0.438], ["Si", 0.1667, 0.1667, 0.438], ["Si", 0.3333, 0.5, 0.438], ["Si", 0.5, 0.8333, 0.438], ["Si", 0.5, 0.3333, 0.438], ["Si", 0.6667, 0.6667, 0.438], ["Si", 0.8333, 0.0, 0.438], ["Si", 0.6667, 0.1667, 0.438], ["Si", 0.8333, 0.5, 0.438], ["Si", 0.0, 0.8333, 0.438], ["Si", 0.0, 0.3333, 0.438], ["C", 1.0, 0.5, 0.4242], ["C", 0.1667, 0.8333, 0.4242], ["C", 0.0, 0.0, 0.4242], ["C", 0.1667, 0.3333, 0.4242], ["C", 0.3333, 0.6667, 0.4242], ["C", 0.3333, 0.1667, 0.4242], ["C", 0.5, 0.5, 0.4242], ["C", 0.6667, 0.8333, 0.4242], ["C", 0.5, 1.0, 0.4242], ["C", 0.6667, 0.3333, 0.4242], ["C", 0.8333, 0.6667, 0.4242], ["C", 0.8333, 0.1667, 0.4242], ["Si", 1.0, 0.5, 0.3824], ["Si", 0.1667, 0.8333, 0.3824], ["Si", 0.0, 0.0, 0.3824], ["Si", 0.1667, 0.3333, 0.3824], ["Si", 0.3333, 0.6667, 0.3824], ["Si", 0.3333, 0.1667, 0.3824], ["Si", 0.5, 0.5, 0.3824], ["Si", 0.6667, 0.8333, 0.3824], ["Si", 0.5, 1.0, 0.3824], ["Si", 0.6667, 0.3333, 0.3824], ["Si", 0.8333, 0.6667, 0.3824], ["Si", 0.8333, 0.1667, 0.3824], ["C", 0.1667, 0.6667, 0.3685], ["C", 0.3333, 0.0, 0.3685], ["C", 0.1667, 0.1667, 0.3685], ["C", 0.3333, 0.5, 0.3685], ["C", 0.5, 0.8333, 0.3685], ["C", 0.5, 0.3333, 0.3685], ["C", 0.6667, 0.6667, 0.3685], ["C", 0.8333, 0.0, 0.3685], ["C", 0.6667, 0.1667, 0.3685], ["C", 0.8333, 0.5, 0.3685], ["C", 0.0, 0.8333, 0.3685], ["C", 0.0, 0.3333, 0.3685], ["H", 0.1667, 0.6667, 0.3449], ["H", 0.3333, 0.0, 0.3449], ["H", 0.1667, 0.1667, 0.3449], ["H", 0.3333, 0.5, 0.3449], ["H", 0.5, 0.8333, 0.3449], ["H", 0.5, 0.3333, 0.3449], ["H", 0.6667, 0.6667, 0.3449], ["H", 0.8333, 0.0, 0.3449], ["H", 0.6667, 0.1667, 0.3449], ["H", 0.8333, 0.5, 0.3449], ["H", 0.0, 0.8333, 0.3449], ["H", 0.0, 0.3333, 0.3449], ["Si", 0.9969, 0.5009, 0.0002], ["Si", 0.1612, 0.8315, 0.0005], ["Si", 0.0076, 0.0039, 0.0011], ["Si", 0.1638, 0.3347, 0.0001], ["Si", 0.3266, 0.6639, 0.0003], ["Si", 0.3363, 0.1775, 0.9994], ["Si", 0.4971, 0.5081, 0.0019], ["Si", 0.6678, 0.835, 0.0005], ["Si", 0.4966, 0.9996, 0.9967], ["Si", 0.6665, 0.3364, 0.0], ["Si", 0.8308, 0.6681, 0.0008], ["Si", 0.8333, 0.1646, 0.9988], ["C", 0.1633, 0.6668, 0.0142], ["C", 0.3316, 0.0027, 0.0117], ["C", 0.1693, 0.1724, 0.0143], ["C", 0.3281, 0.5005, 0.0149], ["C", 0.4974, 0.8337, 0.0123], ["C", 0.502, 0.3398, 0.014], ["C", 0.6672, 0.6703, 0.0149], ["C", 0.8359, 0.0012, 0.0136], ["C", 0.6644, 0.1656, 0.0121], ["C", 0.8326, 0.5017, 0.014], ["C", 0.9982, 0.8334, 0.0147], ["C", 0.9966, 0.3339, 0.0134], ["Si", 0.1658, 0.6663, 0.0557], ["Si", 0.3333, 0.0005, 0.0546], ["Si", 0.1675, 0.1681, 0.0556], ["Si", 0.3319, 0.4997, 0.0559], ["Si", 0.4993, 0.8335, 0.0548], ["Si", 0.5003, 0.3344, 0.0555], ["Si", 0.6672, 0.6675, 0.056], ["Si", 0.8339, 0.0002, 0.0553], ["Si", 0.6659, 0.1658, 0.0546], ["Si", 0.8333, 0.5001, 0.0556], ["Si", 0.9994, 0.833, 0.0558], ["Si", 0.9991, 0.3333, 0.0552], ["C", 0.1667, 0.5, 0.0693], ["C", 0.3333, 0.8333, 0.0693], ["C", 0.1667, 1.0, 0.0693], ["C", 0.3333, 0.3333, 0.0693], ["C", 0.5, 0.6667, 0.0693], ["C", 0.5, 0.1667, 0.0693], ["C", 0.6667, 0.5, 0.0693], ["C", 0.8333, 0.8333, 0.0693], ["C", 0.6667, 1.0, 0.0693], ["C", 0.8333, 0.3333, 0.0693], ["C", 0.0, 0.6667, 0.0693], ["C", 0.0, 0.1667, 0.0693], ["Si", 0.1667, 0.5, 0.1111], ["Si", 0.3333, 0.8333, 0.1111], ["Si", 0.1667, 1.0, 0.1111], ["Si", 0.3333, 0.3333, 0.1111], ["Si", 0.5, 0.6667, 0.1111], ["Si", 0.5, 0.1667, 0.1111], ["Si", 0.6667, 0.5, 0.1111], ["Si", 0.8333, 0.8333, 0.1111], ["Si", 0.6667, 1.0, 0.1111], ["Si", 0.8333, 0.3333, 0.1111], ["Si", 0.0, 0.6667, 0.1111], ["Si", 0.0, 0.1667, 0.1111], ["C", 0.1667, 0.6667, 0.125], ["C", 0.3333, 0.0, 0.125], ["C", 0.1667, 0.1667, 0.125], ["C", 0.3333, 0.5, 0.125], ["C", 0.5, 0.8333, 0.125], ["C", 0.5, 0.3333, 0.125], ["C", 0.6667, 0.6667, 0.125], ["C", 0.8333, 0.0, 0.125], ["C", 0.6667, 0.1667, 0.125], ["C", 0.8333, 0.5, 0.125], ["C", 0.0, 0.8333, 0.125], ["C", 0.0, 0.3333, 0.125], ["Si", 0.1667, 0.6667, 0.1667], ["Si", 0.3333, 0.0, 0.1667], ["Si", 0.1667, 0.1667, 0.1667], ["Si", 0.3333, 0.5, 0.1667], ["Si", 0.5, 0.8333, 0.1667], ["Si", 0.5, 0.3333, 0.1667], ["Si", 0.6667, 0.6667, 0.1667], ["Si", 0.8333, 0.0, 0.1667], ["Si", 0.6667, 0.1667, 0.1667], ["Si", 0.8333, 0.5, 0.1667], ["Si", 0.0, 0.8333, 0.1667], ["Si", 0.0, 0.3333, 0.1667], ["C", 1.0, 0.5, 0.1804], ["C", 0.1667, 0.8333, 0.1804], ["C", 0.0, 0.0, 0.1804], ["C", 0.1667, 0.3333, 0.1804], ["C", 0.3333, 0.6667, 0.1804], ["C", 0.3333, 0.1667, 0.1804], ["C", 0.5, 0.5, 0.1804], ["C", 0.6667, 0.8333, 0.1804], ["C", 0.5, 1.0, 0.1804], ["C", 0.6667, 0.3333, 0.1804], ["C", 0.8333, 0.6667, 0.1804], ["C", 0.8333, 0.1667, 0.1804], ["Si", 1.0, 0.5, 0.2222], ["Si", 0.1667, 0.8333, 0.2222], ["Si", 0.0, 0.0, 0.2222], ["Si", 0.1667, 0.3333, 0.2222], ["Si", 0.3333, 0.6667, 0.2222], ["Si", 0.3333, 0.1667, 0.2222], ["Si", 0.5, 0.5, 0.2222], ["Si", 0.6667, 0.8333, 0.2222], ["Si", 0.5, 1.0, 0.2222], ["Si", 0.6667, 0.3333, 0.2222], ["Si", 0.8333, 0.6667, 0.2222], ["Si", 0.8333, 0.1667, 0.2222], ["C", 0.1667, 0.6667, 0.2361], ["C", 0.3333, 0.0, 0.2361], ["C", 0.1667, 0.1667, 0.2361], ["C", 0.3333, 0.5, 0.2361], ["C", 0.5, 0.8333, 0.2361], ["C", 0.5, 0.3333, 0.2361], ["C", 0.6667, 0.6667, 0.2361], ["C", 0.8333, 0.0, 0.2361], ["C", 0.6667, 0.1667, 0.2361], ["C", 0.8333, 0.5, 0.2361], ["C", 0.0, 0.8333, 0.2361], ["C", 0.0, 0.3333, 0.2361], ["H", 0.1667, 0.6667, 0.2597], ["H", 0.3333, 0.0, 0.2597], ["H", 0.1667, 0.1667, 0.2597], ["H", 0.3333, 0.5, 0.2597], ["H", 0.5, 0.8333, 0.2597], ["H", 0.5, 0.3333, 0.2597], ["H", 0.6667, 0.6667, 0.2597], ["H", 0.8333, 0.0, 0.2597], ["H", 0.6667, 0.1667, 0.2597], ["H", 0.8333, 0.5, 0.2597], ["H", 0.0, 0.8333, 0.2597], ["H", 0.0, 0.3333, 0.2597], ["O", 0.1667, 0.3401, 0.6413], ["O", 0.9413, 0.1936, 0.6862], ["O", 0.4434, 0.602, 0.8156], ["La", 0.5689, 0.4495, 0.9329], ["La", 0.1351, 0.6453, 0.6699], ["La", 0.4859, 0.8161, 0.6799], ["La", 0.3889, 0.5202, 0.8663], ["O", 0.4788, 0.4786, 0.7647], ["O", 0.5296, 0.1004, 0.7626], ["O", 0.9804, 0.3613, 0.9068], ["O", 0.3006, 0.9641, 0.8792], ["O", 0.4655, 0.3067, 0.6933], ["O", 0.1636, 0.6809, 0.9125], ["O", 0.9437, 0.1888, 0.8493], ["O", 0.8896, 0.006, 0.7573], ["O", 0.8506, 0.9086, 0.8641], ["La", 0.6891, 0.5592, 0.6741], ["Hf", 0.2168, 0.7524, 0.8691], ["O", 0.9974, 0.5075, 0.9627], ["O", 0.3046, 0.6513, 0.9641], ["O", 0.5107, 0.2219, 0.9091], ["Hf", 0.5905, 0.5281, 0.8051], ["O", 0.8312, 0.6656, 0.9643], ["Hf", 0.1033, 0.1079, 0.7654], ["O", 0.8143, 0.5391, 0.9065], ["Hf", 0.8447, 0.2999, 0.6661], ["La", 0.7192, 0.7653, 0.738], ["O", 0.0911, 0.6479, 0.7651], ["Hf", 0.84, 0.9884, 0.6688], ["O", 0.6921, 0.998, 0.9045], ["La", 0.8484, 0.1758, 0.732], ["O", 0.5694, 0.3307, 0.8063], ["O", 0.3302, 0.5223, 0.9138], ["O", 0.8989, 0.4376, 0.8245], ["La", 0.9948, 0.6947, 0.8077], ["O", 0.9489, 0.4496, 0.6989], ["La", 0.3056, 0.8891, 0.7479], ["O", 0.7003, 0.9518, 0.7046], ["O", 0.8168, 0.3643, 0.7564], ["La", 0.4797, 0.1873, 0.8613], ["O", 0.6278, 0.9829, 0.8233], ["O", 0.6521, 0.6874, 0.9051], ["Hf", 0.8142, 0.7001, 0.879], ["O", 0.4306, 0.7748, 0.8647], ["La", 0.5328, 0.3005, 0.7426], ["Hf", 0.9561, 0.3756, 0.8614], ["Hf", 0.7413, 0.0215, 0.8619], ["O", 0.8182, 0.1415, 0.6379], ["O", 0.2839, 0.6158, 0.7035], ["La", 0.1022, 0.0938, 0.8393], ["O", 0.856, 0.6673, 0.6398], ["O", 0.6723, 0.3453, 0.9639], ["O", 0.5061, 0.0073, 0.6411], ["O", 0.3355, 0.6599, 0.6413], ["La", 0.293, 0.0151, 0.9333], ["O", 0.9829, 0.8314, 0.9119], ["O", 0.1635, 0.5297, 0.8579], ["O", 0.0001, 0.0032, 0.6413], ["O", 0.1707, 0.254, 0.7983], ["La", 0.716, 0.2341, 0.8005], ["O", 0.0342, 0.0095, 0.9656], ["O", 0.4943, 0.5349, 0.9668], ["O", 0.2387, 0.0783, 0.7393], ["La", 0.8682, 0.9551, 0.9328], ["La", 0.1352, 0.9662, 0.6833], ["O", 0.5549, 0.6415, 0.6984], ["O", 0.1443, 0.8166, 0.9642], ["O", 0.6718, 0.321, 0.6416], ["Hf", 0.4423, 0.7948, 0.8163], ["O", 0.758, 0.5649, 0.7258], ["O", 0.4163, 0.7661, 0.7726], ["O", 0.9724, 0.4651, 0.6386], ["Hf", 0.4928, 0.155, 0.6696], ["Hf", 0.151, 0.4794, 0.936], ["O", 0.6756, 0.8411, 0.6421], ["O", 0.3508, 0.1999, 0.9635], ["O", 0.1173, 0.2859, 0.7412], ["O", 0.2603, 0.7978, 0.8226], ["O", 0.3741, 0.9764, 0.6951], ["La", 0.7323, 0.2276, 0.9275], ["O", 0.1554, 0.3425, 0.9639], ["O", 0.0098, 0.7189, 0.8585], ["O", 0.3366, 0.1551, 0.6423], ["La", 0.2659, 0.4882, 0.769], ["O", 0.6732, 0.8387, 0.9642], ["O", 0.7706, 0.6656, 0.7867], ["La", 0.3144, 0.4268, 0.6805], ["O", 0.0764, 0.7498, 0.7102], ["O", 0.1685, 0.8433, 0.6416], ["Hf", 0.9374, 0.5583, 0.7335], ["O", 0.488, 0.993, 0.9597], ["O", 0.8932, 0.8699, 0.6948], ["Hf", 0.9784, 0.6679, 0.9357], ["O", 0.8357, 0.1534, 0.9627], ["O", 0.0885, 0.961, 0.7979], ["O", 0.7255, 0.2136, 0.8657], ["O", 0.3181, 0.2705, 0.8606], ["O", 0.4938, 0.4933, 0.6414], ["La", 0.491, 0.7701, 0.9296], ["O", 0.6577, 0.5704, 0.8488], ["O", 0.6764, 0.2145, 0.694]]}, "definitions": "The barrier for holes is the channel's valence edge less the insulator's, and that for electrons is the insulator's conduction edge less the channel's. By our own rule, the glass's valence edge passes over one filled level for every 20 anions, which in oxides usually puts it 0.2 to 0.7 eV under the highest, and with nitrogen can put it further. Its conduction edge passes over up to as many empty levels that are spread over fewer than ten atoms.", "run_times": ["r²SCAN and HSE06 on the channel's crystal (8 atoms): 8 s on 16 vCPUs (Intel Xeon).", "melt, quench and vibrations of the glass with PET-MAD, 6 runs (100 atoms): 1,805 to 3,463 s each on 4 vCPUs (AMD EPYC).", "r²SCAN relaxation of the glass in the DFT code, 6 runs (100 atoms): 272 to 474 s each on 16 vCPUs (AMD EPYC, Intel Xeon).", "levels of the glass in the DFT code, once with HSE06 and twice with dielectric-dependent PBE0, 6 runs (100 atoms): 453 to 999 s each on 16 vCPUs (AMD EPYC, Intel Xeon).", "melt and quench of the insulator on the channel with PET-MAD, 10 runs (269 atoms): 678 to 1,747 s each on 16 vCPUs (AMD EPYC, Intel Xeon).", "r²SCAN relaxation of the stack in the DFT code, 10 runs (365 atoms): 218 to 701 s each on 16 vCPUs (AMD EPYC, Intel Xeon)."]}